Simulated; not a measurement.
{"material": "amorphous Ta₀.₆Pr₀.₄O₂.₁ on 4H-SiC", "family": "amorphous insulators on GaN and silicon carbide", "design": {"channel": "4H-SiC", "host": "Ta", "guest": "Pr", "share": 0.4, "nitrogen": 0}, "what": "one periodic stack of amorphous Ta₀.₆Pr₀.₄O₂.₁ and 4H-SiC(0001), with two interfaces", "formula": "Pr12Ta18C120H24O75Si120", "method": "Quenched from the melt with the learned potential PET-MAD, and partly relaxed in r²SCAN (our DFT code) with the channel's inner planes held. The barriers use this stack's line-up, HSE06 edges for the channel, and dielectric-dependent PBE0 edges for the vibrating glass. The channel is two mirrored halves, whose backs are capped with hydrogen and face each other across a gap.", "check_against_measurements": {"summary": "Barriers for holes were compared with 18 photoemission values from three groups, mostly of simple oxides on GaN. A change of insulator within one group's values was 0.63 eV off, against 1.03 eV for predicting no change, but among the metal oxides alone it was hardly better than predicting no change. Barriers for electrons failed the same check (1.6 eV off, no better than no change), and oxynitrides, the interface's own dipole and the other properties are unchecked.", "properties": {"barrier for holes": {"bar": "missed, with an error in a change of 0.63 eV, where 0.5 was allowed and predicting no change gives 1.03", "least_change_taken_as_resolved": "0.65 eV"}}, "failed": {"barrier for electrons": "an error in a change of 1.63 eV, against a bar of 0.50 and 1.60 for predicting no change"}}, "caveats": ["The learned potential treated Pr as La. DFT has Pr with its 4f shell in the core, so the edges leave out any 4f levels.", "The hybrid's gaps of these glasses can miss those of real films by about 2 eV either way. Silica's is 9.9 eV against a measured 8.9 (Afanas'ev and Stesmans, 2000), and MgO's barriers on GaN are 2.3 eV for holes and 0.1 for electrons, against a measured 1.2 and 2.8 (Supardan and colleagues, 2019)."], "caution": "Some of these results are doubtful; see the notes after them.", "quench_ps": 13.8, "barriers_ev": {"electrons": 0.358, "holes": 2.37}, "r2scan_gap_at_one_k_point_ev": 2.374, "largest_force_left_ev_angstrom": 0.121, "structure_from_learned_potential": {"lattice_angstrom": [[9.228, 5.328, 0.0], [-9.228, 5.328, 0.0], [0.0, 0.0, 45.582]], "sites_fractional": [["Si", 0.0021, 0.5028, 0.6005], ["Si", 0.1674, 0.8349, 0.5996], ["Si", 0.0008, 0.0037, 0.6012], ["Si", 0.166, 0.3366, 0.6014], ["Si", 0.3321, 0.6669, 0.601], ["Si", 0.3348, 0.1724, 0.6026], ["Si", 0.5049, 0.5067, 0.6009], ["Si", 0.6672, 0.8392, 0.6001], ["Si", 0.494, 0.9992, 0.603], ["Si", 0.669, 0.3388, 0.6018], ["Si", 0.8372, 0.6703, 0.5982], ["Si", 0.8335, 0.1733, 0.6037], ["C", 0.1674, 0.6678, 0.5867], ["C", 0.3333, 0.0042, 0.5877], ["C", 0.1679, 0.1709, 0.5879], ["C", 0.335, 0.5019, 0.5878], ["C", 0.4984, 0.8355, 0.5881], ["C", 0.503, 0.3384, 0.588], ["C", 0.6695, 0.6726, 0.5865], ["C", 0.8335, 0.0063, 0.5881], ["C", 0.6639, 0.1676, 0.5896], ["C", 0.8353, 0.5017, 0.5869], ["C", 0.0025, 0.8375, 0.5868], ["C", 0.9993, 0.3351, 0.5875], ["Si", 0.1667, 0.6664, 0.5456], ["Si", 0.3337, 0.0012, 0.5462], ["Si", 0.167, 0.1675, 0.5464], ["Si", 0.3334, 0.5, 0.5461], ["Si", 0.4995, 0.8339, 0.5462], ["Si", 0.5005, 0.334, 0.5463], ["Si", 0.6668, 0.6676, 0.5455], ["Si", 0.8334, 0.0017, 0.5464], ["Si", 0.6659, 0.1665, 0.5469], ["Si", 0.8335, 0.4997, 0.5456], ["Si", 0.0007, 0.8344, 0.5455], ["Si", 0.9996, 0.333, 0.5461], ["C", 0.1667, 0.5, 0.5323], ["C", 0.3333, 0.8333, 0.5323], ["C", 0.1667, 1.0, 0.5323], ["C", 0.3333, 0.3333, 0.5323], ["C", 0.5, 0.6667, 0.5323], ["C", 0.5, 0.1667, 0.5323], ["C", 0.6667, 0.5, 0.5323], ["C", 0.8333, 0.8333, 0.5323], ["C", 0.6667, 1.0, 0.5323], ["C", 0.8333, 0.3333, 0.5323], ["C", 0.0, 0.6667, 0.5323], ["C", 0.0, 0.1667, 0.5323], ["Si", 0.1667, 0.5, 0.4907], ["Si", 0.3333, 0.8333, 0.4907], ["Si", 0.1667, 1.0, 0.4907], ["Si", 0.3333, 0.3333, 0.4907], ["Si", 0.5, 0.6667, 0.4907], ["Si", 0.5, 0.1667, 0.4907], ["Si", 0.6667, 0.5, 0.4907], ["Si", 0.8333, 0.8333, 0.4907], ["Si", 0.6667, 1.0, 0.4907], ["Si", 0.8333, 0.3333, 0.4907], ["Si", 0.0, 0.6667, 0.4907], ["Si", 0.0, 0.1667, 0.4907], ["C", 0.1667, 0.6667, 0.4769], ["C", 0.3333, 0.0, 0.4769], ["C", 0.1667, 0.1667, 0.4769], ["C", 0.3333, 0.5, 0.4769], ["C", 0.5, 0.8333, 0.4769], ["C", 0.5, 0.3333, 0.4769], ["C", 0.6667, 0.6667, 0.4769], ["C", 0.8333, 0.0, 0.4769], ["C", 0.6667, 0.1667, 0.4769], ["C", 0.8333, 0.5, 0.4769], ["C", 0.0, 0.8333, 0.4769], ["C", 0.0, 0.3333, 0.4769], ["Si", 0.1667, 0.6667, 0.4355], ["Si", 0.3333, 0.0, 0.4355], ["Si", 0.1667, 0.1667, 0.4355], ["Si", 0.3333, 0.5, 0.4355], ["Si", 0.5, 0.8333, 0.4355], ["Si", 0.5, 0.3333, 0.4355], ["Si", 0.6667, 0.6667, 0.4355], ["Si", 0.8333, 0.0, 0.4355], ["Si", 0.6667, 0.1667, 0.4355], ["Si", 0.8333, 0.5, 0.4355], ["Si", 0.0, 0.8333, 0.4355], ["Si", 0.0, 0.3333, 0.4355], ["C", 1.0, 0.5, 0.4218], ["C", 0.1667, 0.8333, 0.4218], ["C", 0.0, 0.0, 0.4218], ["C", 0.1667, 0.3333, 0.4218], ["C", 0.3333, 0.6667, 0.4218], ["C", 0.3333, 0.1667, 0.4218], ["C", 0.5, 0.5, 0.4218], ["C", 0.6667, 0.8333, 0.4218], ["C", 0.5, 1.0, 0.4218], ["C", 0.6667, 0.3333, 0.4218], ["C", 0.8333, 0.6667, 0.4218], ["C", 0.8333, 0.1667, 0.4218], ["Si", 1.0, 0.5, 0.3803], ["Si", 0.1667, 0.8333, 0.3803], ["Si", 0.0, 0.0, 0.3803], ["Si", 0.1667, 0.3333, 0.3803], ["Si", 0.3333, 0.6667, 0.3803], ["Si", 0.3333, 0.1667, 0.3803], ["Si", 0.5, 0.5, 0.3803], ["Si", 0.6667, 0.8333, 0.3803], ["Si", 0.5, 1.0, 0.3803], ["Si", 0.6667, 0.3333, 0.3803], ["Si", 0.8333, 0.6667, 0.3803], ["Si", 0.8333, 0.1667, 0.3803], ["C", 0.1667, 0.6667, 0.3664], ["C", 0.3333, 0.0, 0.3664], ["C", 0.1667, 0.1667, 0.3664], ["C", 0.3333, 0.5, 0.3664], ["C", 0.5, 0.8333, 0.3664], ["C", 0.5, 0.3333, 0.3664], ["C", 0.6667, 0.6667, 0.3664], ["C", 0.8333, 0.0, 0.3664], ["C", 0.6667, 0.1667, 0.3664], ["C", 0.8333, 0.5, 0.3664], ["C", 0.0, 0.8333, 0.3664], ["C", 0.0, 0.3333, 0.3664], ["H", 0.1667, 0.6667, 0.3429], ["H", 0.3333, 0.0, 0.3429], ["H", 0.1667, 0.1667, 0.3429], ["H", 0.3333, 0.5, 0.3429], ["H", 0.5, 0.8333, 0.3429], ["H", 0.5, 0.3333, 0.3429], ["H", 0.6667, 0.6667, 0.3429], ["H", 0.8333, 0.0, 0.3429], ["H", 0.6667, 0.1667, 0.3429], ["H", 0.8333, 0.5, 0.3429], ["H", 0.0, 0.8333, 0.3429], ["H", 0.0, 0.3333, 0.3429], ["Si", 0.9985, 0.5012, 0.0006], ["Si", 0.1643, 0.8302, 0.9979], ["Si", 0.9987, 0.0009, 0.999], ["Si", 0.1641, 0.3318, 0.0001], ["Si", 0.3327, 0.6634, 0.9994], ["Si", 0.3368, 0.1686, 0.998], ["Si", 0.504, 0.5012, 0.0013], ["Si", 0.6667, 0.8337, 0.0005], ["Si", 0.4992, 0.0009, 0.9997], ["Si", 0.666, 0.3326, 0.0003], ["Si", 0.8321, 0.6686, 0.0005], ["Si", 0.8336, 0.1671, 0.0004], ["C", 0.167, 0.6666, 0.0134], ["C", 0.3311, 0.999, 0.0124], ["C", 0.1676, 0.1659, 0.0125], ["C", 0.3326, 0.4976, 0.0136], ["C", 0.4992, 0.8334, 0.013], ["C", 0.5001, 0.332, 0.0141], ["C", 0.6683, 0.6694, 0.0146], ["C", 0.8333, 0.0005, 0.0139], ["C", 0.6665, 0.1661, 0.0137], ["C", 0.8314, 0.501, 0.0136], ["C", 0.0003, 0.8347, 0.0129], ["C", 0.9993, 0.3345, 0.0138], ["Si", 0.1669, 0.667, 0.0549], ["Si", 0.3325, 0.9997, 0.0545], ["Si", 0.1672, 0.1663, 0.0547], ["Si", 0.3328, 0.4994, 0.0551], ["Si", 0.4998, 0.8335, 0.0549], ["Si", 0.4997, 0.3326, 0.0553], ["Si", 0.6673, 0.6674, 0.0557], ["Si", 0.8334, 1.0, 0.0553], ["Si", 0.6665, 0.1664, 0.0552], ["Si", 0.8327, 0.5003, 0.0553], ["Si", 0.0004, 0.8339, 0.0548], ["Si", 0.0001, 0.3338, 0.0553], ["C", 0.1667, 0.5, 0.0689], ["C", 0.3333, 0.8333, 0.0689], ["C", 0.1667, 1.0, 0.0689], ["C", 0.3333, 0.3333, 0.0689], ["C", 0.5, 0.6667, 0.0689], ["C", 0.5, 0.1667, 0.0689], ["C", 0.6667, 0.5, 0.0689], ["C", 0.8333, 0.8333, 0.0689], ["C", 0.6667, 1.0, 0.0689], ["C", 0.8333, 0.3333, 0.0689], ["C", 0.0, 0.6667, 0.0689], ["C", 0.0, 0.1667, 0.0689], ["Si", 0.1667, 0.5, 0.1105], ["Si", 0.3333, 0.8333, 0.1105], ["Si", 0.1667, 1.0, 0.1105], ["Si", 0.3333, 0.3333, 0.1105], ["Si", 0.5, 0.6667, 0.1105], ["Si", 0.5, 0.1667, 0.1105], ["Si", 0.6667, 0.5, 0.1105], ["Si", 0.8333, 0.8333, 0.1105], ["Si", 0.6667, 1.0, 0.1105], ["Si", 0.8333, 0.3333, 0.1105], ["Si", 0.0, 0.6667, 0.1105], ["Si", 0.0, 0.1667, 0.1105], ["C", 0.1667, 0.6667, 0.1243], ["C", 0.3333, 0.0, 0.1243], ["C", 0.1667, 0.1667, 0.1243], ["C", 0.3333, 0.5, 0.1243], ["C", 0.5, 0.8333, 0.1243], ["C", 0.5, 0.3333, 0.1243], ["C", 0.6667, 0.6667, 0.1243], ["C", 0.8333, 0.0, 0.1243], ["C", 0.6667, 0.1667, 0.1243], ["C", 0.8333, 0.5, 0.1243], ["C", 0.0, 0.8333, 0.1243], ["C", 0.0, 0.3333, 0.1243], ["Si", 0.1667, 0.6667, 0.1657], ["Si", 0.3333, 0.0, 0.1657], ["Si", 0.1667, 0.1667, 0.1657], ["Si", 0.3333, 0.5, 0.1657], ["Si", 0.5, 0.8333, 0.1657], ["Si", 0.5, 0.3333, 0.1657], ["Si", 0.6667, 0.6667, 0.1657], ["Si", 0.8333, 0.0, 0.1657], ["Si", 0.6667, 0.1667, 0.1657], ["Si", 0.8333, 0.5, 0.1657], ["Si", 0.0, 0.8333, 0.1657], ["Si", 0.0, 0.3333, 0.1657], ["C", 1.0, 0.5, 0.1794], ["C", 0.1667, 0.8333, 0.1794], ["C", 0.0, 0.0, 0.1794], ["C", 0.1667, 0.3333, 0.1794], ["C", 0.3333, 0.6667, 0.1794], ["C", 0.3333, 0.1667, 0.1794], ["C", 0.5, 0.5, 0.1794], ["C", 0.6667, 0.8333, 0.1794], ["C", 0.5, 1.0, 0.1794], ["C", 0.6667, 0.3333, 0.1794], ["C", 0.8333, 0.6667, 0.1794], ["C", 0.8333, 0.1667, 0.1794], ["Si", 1.0, 0.5, 0.221], ["Si", 0.1667, 0.8333, 0.221], ["Si", 0.0, 0.0, 0.221], ["Si", 0.1667, 0.3333, 0.221], ["Si", 0.3333, 0.6667, 0.221], ["Si", 0.3333, 0.1667, 0.221], ["Si", 0.5, 0.5, 0.221], ["Si", 0.6667, 0.8333, 0.221], ["Si", 0.5, 1.0, 0.221], ["Si", 0.6667, 0.3333, 0.221], ["Si", 0.8333, 0.6667, 0.221], ["Si", 0.8333, 0.1667, 0.221], ["C", 0.1667, 0.6667, 0.2348], ["C", 0.3333, 0.0, 0.2348], ["C", 0.1667, 0.1667, 0.2348], ["C", 0.3333, 0.5, 0.2348], ["C", 0.5, 0.8333, 0.2348], ["C", 0.5, 0.3333, 0.2348], ["C", 0.6667, 0.6667, 0.2348], ["C", 0.8333, 0.0, 0.2348], ["C", 0.6667, 0.1667, 0.2348], ["C", 0.8333, 0.5, 0.2348], ["C", 0.0, 0.8333, 0.2348], ["C", 0.0, 0.3333, 0.2348], ["H", 0.1667, 0.6667, 0.2583], ["H", 0.3333, 0.0, 0.2583], ["H", 0.1667, 0.1667, 0.2583], ["H", 0.3333, 0.5, 0.2583], ["H", 0.5, 0.8333, 0.2583], ["H", 0.5, 0.3333, 0.2583], ["H", 0.6667, 0.6667, 0.2583], ["H", 0.8333, 0.0, 0.2583], ["H", 0.6667, 0.1667, 0.2583], ["H", 0.8333, 0.5, 0.2583], ["H", 0.0, 0.8333, 0.2583], ["H", 0.0, 0.3333, 0.2583], ["O", 0.409, 0.7927, 0.8013], ["O", 0.0221, 0.7817, 0.7276], ["O", 0.8381, 0.1923, 0.6397], ["O", 0.7772, 0.9691, 0.8449], ["O", 0.8402, 0.8343, 0.6846], ["O", 0.3196, 0.2017, 0.8528], ["O", 0.3583, 0.1808, 0.9618], ["O", 0.0018, 0.2758, 0.7651], ["O", 0.6964, 0.2635, 0.6952], ["O", 0.634, 0.1367, 0.9108], ["O", 0.9849, 0.5096, 0.9647], ["Ta", 0.1817, 0.012, 0.7229], ["O", 0.2673, 0.9821, 0.757], ["O", 0.0003, 0.3369, 0.9125], ["O", 0.3453, 0.1868, 0.6377], ["Ta", 0.7087, 0.7015, 0.6568], ["Ta", 0.526, 0.1819, 0.9364], ["O", 0.4989, 0.2841, 0.7912], ["Ta", 0.9865, 0.177, 0.9363], ["O", 0.686, 0.2112, 0.7568], ["O", 0.8491, 0.1704, 0.9645], ["Pr", 0.612, 0.5654, 0.7814], ["O", 0.485, 0.847, 0.8591], ["O", 0.2041, 0.9528, 0.6845], ["Ta", 0.196, 0.5061, 0.6667], ["Pr", 0.2197, 0.033, 0.8058], ["O", 0.8554, 0.5145, 0.909], ["Pr", 0.8429, 0.0119, 0.7589], ["O", 0.2103, 0.2668, 0.8025], ["Pr", 0.6967, 0.5174, 0.8757], ["Ta", 0.3062, 0.8709, 0.6667], ["O", 0.3584, 0.0107, 0.911], ["Pr", 0.9072, 0.4342, 0.7423], ["O", 0.5711, 0.9317, 0.7488], ["O", 0.6895, 0.3575, 0.6382], ["Ta", 0.7949, 0.8126, 0.9348], ["O", 0.9847, 0.004, 0.9628], ["Ta", 0.1943, 0.4234, 0.7767], ["Ta", 0.984, 0.6419, 0.9368], ["O", 0.7891, 0.6741, 0.8341], ["Ta", 0.8242, 0.6906, 0.7179], ["O", 0.0024, 0.5004, 0.6368], ["O", 0.5221, 0.5093, 0.9664], ["Pr", 0.1485, 0.0014, 0.8959], ["O", 0.528, 0.5286, 0.6369], ["O", 0.2848, 0.9097, 0.8418], ["Ta", 0.6226, 0.0876, 0.722], ["Pr", 0.4491, 0.3357, 0.6769], ["O", 0.1589, 0.5501, 0.7523], ["O", 0.1495, 0.3176, 0.9638], ["Ta", 0.5884, 0.8946, 0.8248], ["O", 0.0425, 0.9526, 0.8486], ["O", 0.1464, 0.6707, 0.9129], ["O", 0.8583, 0.9954, 0.9154], ["O", 0.4662, 0.9757, 0.6391], ["O", 0.4454, 0.9703, 0.7012], ["O", 0.4981, 0.0103, 0.9634], ["Ta", 0.2958, 0.3531, 0.8389], ["O", 0.163, 0.3514, 0.6375], ["O", 0.9962, 0.0037, 0.6363], ["O", 0.0331, 0.0554, 0.7245], ["O", 0.6775, 0.8105, 0.8002], ["O", 0.307, 0.4576, 0.6874], ["O", 0.3362, 0.6576, 0.9639], ["O", 0.9557, 0.7973, 0.9163], ["Ta", 0.6607, 0.2771, 0.8006], ["O", 0.8382, 0.6789, 0.9635], ["O", 0.2351, 0.6913, 0.687], ["O", 0.4811, 0.5037, 0.8353], ["O", 0.2177, 0.5219, 0.8121], ["Pr", 0.319, 0.7911, 0.7504], ["O", 0.1486, 0.8107, 0.9621], ["O", 0.3319, 0.1975, 0.7167], ["O", 0.8353, 0.6683, 0.6346], ["Pr", 0.3711, 0.4119, 0.9313], ["Pr", 0.5085, 0.1046, 0.8678], ["O", 0.5126, 0.3106, 0.9073], ["O", 0.0051, 0.3764, 0.6857], ["O", 0.6566, 0.6777, 0.9101], ["O", 0.7492, 0.7676, 0.7445], ["O", 0.1682, 0.3737, 0.8641], ["Ta", 0.2322, 0.7228, 0.826], ["O", 0.6639, 0.8316, 0.6368], ["O", 0.6191, 0.0789, 0.8147], ["O", 0.3817, 0.4903, 0.763], ["Ta", 0.1313, 0.5, 0.8899], ["O", 0.1522, 0.1957, 0.915], ["O", 0.6734, 0.8298, 0.9641], ["Ta", 0.8404, 0.3898, 0.6667], ["O", 0.6595, 0.3173, 0.9642], ["O", 0.3194, 0.6574, 0.637], ["Pr", 0.9637, 0.1128, 0.674], ["O", 0.1061, 0.5961, 0.8567], ["O", 0.7832, 0.0781, 0.7108], ["Pr", 0.4035, 0.8144, 0.9273], ["O", 0.971, 0.9427, 0.7927], ["O", 0.6606, 0.3205, 0.8418], ["O", 0.7388, 0.5208, 0.7406], ["O", 0.1344, 0.7421, 0.7962], ["O", 0.3189, 0.5745, 0.9025], ["O", 0.8782, 0.5479, 0.6889], ["Ta", 0.8684, 0.8706, 0.8284], ["O", 0.8163, 0.4497, 0.79], ["O", 0.1745, 0.8238, 0.6352], ["O", 0.6382, 0.5773, 0.6898]]}, "structure_after_r2scan": {"lattice_angstrom": [[9.228, 5.328, 0.0], [-9.228, 5.328, 0.0], [0.0, 0.0, 45.582]], "sites_fractional": [["Si", 0.002, 0.5005, 0.6006], ["Si", 0.1657, 0.8321, 0.5997], ["Si", 0.0003, 0.0012, 0.6011], ["Si", 0.1653, 0.3335, 0.6012], ["Si", 0.3313, 0.6647, 0.6011], ["Si", 0.3336, 0.17, 0.6025], ["Si", 0.5047, 0.5049, 0.6012], ["Si", 0.6671, 0.8366, 0.6009], ["Si", 0.4928, 0.9963, 0.6032], ["Si", 0.6677, 0.336, 0.6018], ["Si", 0.8366, 0.668, 0.5983], ["Si", 0.8333, 0.1709, 0.6036], ["C", 0.1668, 0.6659, 0.5867], ["C", 0.3323, 0.0017, 0.5879], ["C", 0.1671, 0.1685, 0.5878], ["C", 0.3346, 0.5001, 0.588], ["C", 0.4984, 0.8333, 0.5885], ["C", 0.5023, 0.3364, 0.5881], ["C", 0.6691, 0.6707, 0.5867], ["C", 0.8326, 0.004, 0.5883], ["C", 0.6632, 0.1653, 0.5898], ["C", 0.8346, 0.4995, 0.5871], ["C", 0.0015, 0.8351, 0.5867], ["C", 0.9989, 0.3331, 0.5875], ["Si", 0.1666, 0.666, 0.5457], ["Si", 0.3334, 0.0006, 0.5463], ["Si", 0.1668, 0.1671, 0.5463], ["Si", 0.3335, 0.4997, 0.5462], ["Si", 0.4996, 0.8334, 0.5464], ["Si", 0.5004, 0.3338, 0.5464], ["Si", 0.6668, 0.6674, 0.5456], ["Si", 0.8331, 0.0013, 0.5465], ["Si", 0.6657, 0.1659, 0.547], ["Si", 0.8335, 0.4994, 0.5457], ["Si", 0.0006, 0.834, 0.5455], ["Si", 0.9994, 0.3326, 0.5462], ["C", 0.1667, 0.5, 0.5323], ["C", 0.3333, 0.8333, 0.5323], ["C", 0.1667, 1.0, 0.5323], ["C", 0.3333, 0.3333, 0.5323], ["C", 0.5, 0.6667, 0.5323], ["C", 0.5, 0.1667, 0.5323], ["C", 0.6667, 0.5, 0.5323], ["C", 0.8333, 0.8333, 0.5323], ["C", 0.6667, 1.0, 0.5323], ["C", 0.8333, 0.3333, 0.5323], ["C", 0.0, 0.6667, 0.5323], ["C", 0.0, 0.1667, 0.5323], ["Si", 0.1667, 0.5, 0.4907], ["Si", 0.3333, 0.8333, 0.4907], ["Si", 0.1667, 1.0, 0.4907], ["Si", 0.3333, 0.3333, 0.4907], ["Si", 0.5, 0.6667, 0.4907], ["Si", 0.5, 0.1667, 0.4907], ["Si", 0.6667, 0.5, 0.4907], ["Si", 0.8333, 0.8333, 0.4907], ["Si", 0.6667, 1.0, 0.4907], ["Si", 0.8333, 0.3333, 0.4907], ["Si", 0.0, 0.6667, 0.4907], ["Si", 0.0, 0.1667, 0.4907], ["C", 0.1667, 0.6667, 0.4769], ["C", 0.3333, 0.0, 0.4769], ["C", 0.1667, 0.1667, 0.4769], ["C", 0.3333, 0.5, 0.4769], ["C", 0.5, 0.8333, 0.4769], ["C", 0.5, 0.3333, 0.4769], ["C", 0.6667, 0.6667, 0.4769], ["C", 0.8333, 0.0, 0.4769], ["C", 0.6667, 0.1667, 0.4769], ["C", 0.8333, 0.5, 0.4769], ["C", 0.0, 0.8333, 0.4769], ["C", 0.0, 0.3333, 0.4769], ["Si", 0.1667, 0.6667, 0.4355], ["Si", 0.3333, 0.0, 0.4355], ["Si", 0.1667, 0.1667, 0.4355], ["Si", 0.3333, 0.5, 0.4355], ["Si", 0.5, 0.8333, 0.4355], ["Si", 0.5, 0.3333, 0.4355], ["Si", 0.6667, 0.6667, 0.4355], ["Si", 0.8333, 0.0, 0.4355], ["Si", 0.6667, 0.1667, 0.4355], ["Si", 0.8333, 0.5, 0.4355], ["Si", 0.0, 0.8333, 0.4355], ["Si", 0.0, 0.3333, 0.4355], ["C", 1.0, 0.5, 0.4218], ["C", 0.1667, 0.8333, 0.4218], ["C", 0.0, 0.0, 0.4218], ["C", 0.1667, 0.3333, 0.4218], ["C", 0.3333, 0.6667, 0.4218], ["C", 0.3333, 0.1667, 0.4218], ["C", 0.5, 0.5, 0.4218], ["C", 0.6667, 0.8333, 0.4218], ["C", 0.5, 1.0, 0.4218], ["C", 0.6667, 0.3333, 0.4218], ["C", 0.8333, 0.6667, 0.4218], ["C", 0.8333, 0.1667, 0.4218], ["Si", 1.0, 0.5, 0.3803], ["Si", 0.1667, 0.8333, 0.3803], ["Si", 0.0, 0.0, 0.3803], ["Si", 0.1667, 0.3333, 0.3803], ["Si", 0.3333, 0.6667, 0.3803], ["Si", 0.3333, 0.1667, 0.3803], ["Si", 0.5, 0.5, 0.3803], ["Si", 0.6667, 0.8333, 0.3803], ["Si", 0.5, 1.0, 0.3803], ["Si", 0.6667, 0.3333, 0.3803], ["Si", 0.8333, 0.6667, 0.3803], ["Si", 0.8333, 0.1667, 0.3803], ["C", 0.1667, 0.6667, 0.3664], ["C", 0.3333, 0.0, 0.3664], ["C", 0.1667, 0.1667, 0.3664], ["C", 0.3333, 0.5, 0.3664], ["C", 0.5, 0.8333, 0.3664], ["C", 0.5, 0.3333, 0.3664], ["C", 0.6667, 0.6667, 0.3664], ["C", 0.8333, 0.0, 0.3664], ["C", 0.6667, 0.1667, 0.3664], ["C", 0.8333, 0.5, 0.3664], ["C", 0.0, 0.8333, 0.3664], ["C", 0.0, 0.3333, 0.3664], ["H", 0.1667, 0.6667, 0.3429], ["H", 0.3333, 0.0, 0.3429], ["H", 0.1667, 0.1667, 0.3429], ["H", 0.3333, 0.5, 0.3429], ["H", 0.5, 0.8333, 0.3429], ["H", 0.5, 0.3333, 0.3429], ["H", 0.6667, 0.6667, 0.3429], ["H", 0.8333, 0.0, 0.3429], ["H", 0.6667, 0.1667, 0.3429], ["H", 0.8333, 0.5, 0.3429], ["H", 0.0, 0.8333, 0.3429], ["H", 0.0, 0.3333, 0.3429], ["Si", 0.9978, 0.4994, 0.0007], ["Si", 0.165, 0.8273, 0.9978], ["Si", 0.9987, 0.9997, 0.9993], ["Si", 0.1651, 0.3315, 0.0003], ["Si", 0.3324, 0.6612, 0.9997], ["Si", 0.3362, 0.1675, 0.9984], ["Si", 0.5029, 0.4994, 0.0012], ["Si", 0.6669, 0.8322, 0.0005], ["Si", 0.4978, 0.9991, 0.9997], ["Si", 0.6644, 0.3301, 0.9999], ["Si", 0.8312, 0.6667, 0.0006], ["Si", 0.8337, 0.1656, 0.0006], ["C", 0.1664, 0.6644, 0.0136], ["C", 0.3302, 0.9974, 0.0124], ["C", 0.1675, 0.1651, 0.0127], ["C", 0.3327, 0.4964, 0.0139], ["C", 0.4994, 0.8325, 0.0129], ["C", 0.5001, 0.3309, 0.0141], ["C", 0.6676, 0.6677, 0.0146], ["C", 0.833, 0.9991, 0.014], ["C", 0.6662, 0.1646, 0.0134], ["C", 0.8301, 0.4987, 0.0135], ["C", 0.0007, 0.833, 0.0126], ["C", 0.9994, 0.3335, 0.0138], ["Si", 0.1668, 0.6665, 0.0549], ["Si", 0.3321, 0.9993, 0.0545], ["Si", 0.1672, 0.1662, 0.0547], ["Si", 0.3327, 0.499, 0.0552], ["Si", 0.4999, 0.8333, 0.0548], ["Si", 0.4997, 0.3324, 0.0552], ["Si", 0.6671, 0.667, 0.0556], ["Si", 0.8332, 0.9996, 0.0552], ["Si", 0.6664, 0.1661, 0.055], ["Si", 0.8322, 0.4997, 0.0551], ["Si", 0.0006, 0.8336, 0.0546], ["Si", 0.0002, 0.3337, 0.0552], ["C", 0.1667, 0.5, 0.0689], ["C", 0.3333, 0.8333, 0.0689], ["C", 0.1667, 1.0, 0.0689], ["C", 0.3333, 0.3333, 0.0689], ["C", 0.5, 0.6667, 0.0689], ["C", 0.5, 0.1667, 0.0689], ["C", 0.6667, 0.5, 0.0689], ["C", 0.8333, 0.8333, 0.0689], ["C", 0.6667, 1.0, 0.0689], ["C", 0.8333, 0.3333, 0.0689], ["C", 0.0, 0.6667, 0.0689], ["C", 0.0, 0.1667, 0.0689], ["Si", 0.1667, 0.5, 0.1105], ["Si", 0.3333, 0.8333, 0.1105], ["Si", 0.1667, 1.0, 0.1105], ["Si", 0.3333, 0.3333, 0.1105], ["Si", 0.5, 0.6667, 0.1105], ["Si", 0.5, 0.1667, 0.1105], ["Si", 0.6667, 0.5, 0.1105], ["Si", 0.8333, 0.8333, 0.1105], ["Si", 0.6667, 1.0, 0.1105], ["Si", 0.8333, 0.3333, 0.1105], ["Si", 0.0, 0.6667, 0.1105], ["Si", 0.0, 0.1667, 0.1105], ["C", 0.1667, 0.6667, 0.1243], ["C", 0.3333, 0.0, 0.1243], ["C", 0.1667, 0.1667, 0.1243], ["C", 0.3333, 0.5, 0.1243], ["C", 0.5, 0.8333, 0.1243], ["C", 0.5, 0.3333, 0.1243], ["C", 0.6667, 0.6667, 0.1243], ["C", 0.8333, 0.0, 0.1243], ["C", 0.6667, 0.1667, 0.1243], ["C", 0.8333, 0.5, 0.1243], ["C", 0.0, 0.8333, 0.1243], ["C", 0.0, 0.3333, 0.1243], ["Si", 0.1667, 0.6667, 0.1657], ["Si", 0.3333, 0.0, 0.1657], ["Si", 0.1667, 0.1667, 0.1657], ["Si", 0.3333, 0.5, 0.1657], ["Si", 0.5, 0.8333, 0.1657], ["Si", 0.5, 0.3333, 0.1657], ["Si", 0.6667, 0.6667, 0.1657], ["Si", 0.8333, 0.0, 0.1657], ["Si", 0.6667, 0.1667, 0.1657], ["Si", 0.8333, 0.5, 0.1657], ["Si", 0.0, 0.8333, 0.1657], ["Si", 0.0, 0.3333, 0.1657], ["C", 1.0, 0.5, 0.1794], ["C", 0.1667, 0.8333, 0.1794], ["C", 0.0, 0.0, 0.1794], ["C", 0.1667, 0.3333, 0.1794], ["C", 0.3333, 0.6667, 0.1794], ["C", 0.3333, 0.1667, 0.1794], ["C", 0.5, 0.5, 0.1794], ["C", 0.6667, 0.8333, 0.1794], ["C", 0.5, 1.0, 0.1794], ["C", 0.6667, 0.3333, 0.1794], ["C", 0.8333, 0.6667, 0.1794], ["C", 0.8333, 0.1667, 0.1794], ["Si", 1.0, 0.5, 0.221], ["Si", 0.1667, 0.8333, 0.221], ["Si", 0.0, 0.0, 0.221], ["Si", 0.1667, 0.3333, 0.221], ["Si", 0.3333, 0.6667, 0.221], ["Si", 0.3333, 0.1667, 0.221], ["Si", 0.5, 0.5, 0.221], ["Si", 0.6667, 0.8333, 0.221], ["Si", 0.5, 1.0, 0.221], ["Si", 0.6667, 0.3333, 0.221], ["Si", 0.8333, 0.6667, 0.221], ["Si", 0.8333, 0.1667, 0.221], ["C", 0.1667, 0.6667, 0.2348], ["C", 0.3333, 0.0, 0.2348], ["C", 0.1667, 0.1667, 0.2348], ["C", 0.3333, 0.5, 0.2348], ["C", 0.5, 0.8333, 0.2348], ["C", 0.5, 0.3333, 0.2348], ["C", 0.6667, 0.6667, 0.2348], ["C", 0.8333, 0.0, 0.2348], ["C", 0.6667, 0.1667, 0.2348], ["C", 0.8333, 0.5, 0.2348], ["C", 0.0, 0.8333, 0.2348], ["C", 0.0, 0.3333, 0.2348], ["H", 0.1667, 0.6667, 0.2583], ["H", 0.3333, 0.0, 0.2583], ["H", 0.1667, 0.1667, 0.2583], ["H", 0.3333, 0.5, 0.2583], ["H", 0.5, 0.8333, 0.2583], ["H", 0.5, 0.3333, 0.2583], ["H", 0.6667, 0.6667, 0.2583], ["H", 0.8333, 0.0, 0.2583], ["H", 0.6667, 0.1667, 0.2583], ["H", 0.8333, 0.5, 0.2583], ["H", 0.0, 0.8333, 0.2583], ["H", 0.0, 0.3333, 0.2583], ["O", 0.4035, 0.7722, 0.7971], ["O", 0.0469, 0.7765, 0.7266], ["O", 0.838, 0.1903, 0.6401], ["O", 0.7438, 0.9117, 0.8463], ["O", 0.8545, 0.8248, 0.6847], ["O", 0.295, 0.1723, 0.8516], ["O", 0.3578, 0.1794, 0.962], ["O", 0.0133, 0.2498, 0.7622], ["O", 0.7003, 0.2498, 0.695], ["O", 0.6063, 0.108, 0.9102], ["O", 0.9814, 0.5054, 0.9649], ["Ta", 0.1969, 0.0153, 0.7217], ["O", 0.2726, 0.9858, 0.7574], ["O", 0.9967, 0.3309, 0.9129], ["O", 0.3428, 0.1829, 0.6377], ["Ta", 0.7139, 0.6991, 0.6574], ["Ta", 0.5162, 0.1764, 0.9363], ["O", 0.5484, 0.3171, 0.7891], ["Ta", 0.9902, 0.1748, 0.9371], ["O", 0.6883, 0.1876, 0.7565], ["O", 0.8503, 0.1684, 0.9647], ["Pr", 0.6186, 0.5578, 0.7751], ["O", 0.4441, 0.7915, 0.8521], ["O", 0.2069, 0.9502, 0.683], ["Ta", 0.1982, 0.4993, 0.6667], ["Pr", 0.2003, 0.008, 0.8065], ["O", 0.8381, 0.5057, 0.9101], ["Pr", 0.839, 0.9891, 0.7554], ["O", 0.2206, 0.2455, 0.8006], ["Pr", 0.6859, 0.5084, 0.8736], ["Ta", 0.303, 0.8603, 0.6659], ["O", 0.337, 0.0118, 0.9107], ["Pr", 0.9136, 0.3997, 0.741], ["O", 0.5629, 0.9071, 0.7465], ["O", 0.6865, 0.3505, 0.6385], ["Ta", 0.7961, 0.8105, 0.9345], ["O", 0.9861, 0.0041, 0.9631], ["Ta", 0.2019, 0.4001, 0.7756], ["Ta", 0.9718, 0.6311, 0.9364], ["O", 0.7632, 0.6385, 0.8258], ["Ta", 0.85, 0.6762, 0.7161], ["O", 0.0026, 0.4938, 0.637], ["O", 0.5186, 0.5057, 0.9664], ["Pr", 0.1319, 0.0015, 0.893], ["O", 0.5301, 0.5265, 0.6372], ["O", 0.2831, 0.9014, 0.8429], ["Ta", 0.6178, 0.0672, 0.7216], ["Pr", 0.4618, 0.3356, 0.6749], ["O", 0.1573, 0.5335, 0.7556], ["O", 0.1537, 0.3188, 0.9639], ["Ta", 0.5773, 0.8736, 0.8216], ["O", 0.0136, 0.9023, 0.8478], ["O", 0.1281, 0.6546, 0.911], ["O", 0.8669, 0.9945, 0.9148], ["O", 0.4646, 0.9718, 0.6394], ["O", 0.4353, 0.9605, 0.7018], ["O", 0.4914, 0.0067, 0.9634], ["Ta", 0.286, 0.3423, 0.8387], ["O", 0.1612, 0.3443, 0.6375], ["O", 0.9945, 0.9969, 0.6361], ["O", 0.0423, 0.0493, 0.7226], ["O", 0.6746, 0.805, 0.7953], ["O", 0.3141, 0.4524, 0.6861], ["O", 0.3351, 0.6531, 0.9644], ["O", 0.9609, 0.7971, 0.9174], ["Ta", 0.6814, 0.2705, 0.8017], ["O", 0.8364, 0.6759, 0.9636], ["O", 0.2339, 0.6813, 0.6878], ["O", 0.4725, 0.4768, 0.8465], ["O", 0.2399, 0.4885, 0.8135], ["Pr", 0.3014, 0.7787, 0.7498], ["O", 0.1559, 0.8038, 0.9617], ["O", 0.3454, 0.199, 0.715], ["O", 0.8368, 0.6652, 0.6347], ["Pr", 0.3731, 0.4137, 0.93], ["Pr", 0.4919, 0.1028, 0.8674], ["O", 0.5124, 0.3086, 0.9061], ["O", 0.0086, 0.364, 0.6862], ["O", 0.6624, 0.6729, 0.9096], ["O", 0.7646, 0.752, 0.7415], ["O", 0.1583, 0.3495, 0.8658], ["Ta", 0.2459, 0.7204, 0.8273], ["O", 0.6672, 0.8296, 0.6377], ["O", 0.6127, 0.0639, 0.8164], ["O", 0.3831, 0.4677, 0.7594], ["Ta", 0.1286, 0.4884, 0.8894], ["O", 0.1576, 0.1974, 0.9161], ["O", 0.6775, 0.8281, 0.9641], ["Ta", 0.8392, 0.3715, 0.6656], ["O", 0.6543, 0.3105, 0.9636], ["O", 0.3182, 0.6559, 0.6375], ["Pr", 0.9675, 0.1058, 0.6741], ["O", 0.11, 0.5794, 0.8542], ["O", 0.7787, 0.0577, 0.7088], ["Pr", 0.3661, 0.8091, 0.9295], ["O", 0.9631, 0.9322, 0.7919], ["O", 0.6665, 0.3118, 0.8426], ["O", 0.7714, 0.5156, 0.7422], ["O", 0.1495, 0.7463, 0.7967], ["O", 0.3142, 0.5716, 0.9032], ["O", 0.884, 0.5336, 0.6885], ["Ta", 0.8481, 0.8376, 0.8253], ["O", 0.8617, 0.41, 0.7918], ["O", 0.1685, 0.8162, 0.6354], ["O", 0.6512, 0.5687, 0.6898]]}, "definitions": "The barrier for holes is the channel's valence edge less the insulator's, and that for electrons is the insulator's conduction edge less the channel's. By our own rule, the glass's valence edge passes over one filled level for every 20 anions, which in oxides usually puts it 0.2 to 0.7 eV under the highest, and with nitrogen can put it further. Its conduction edge passes over up to as many empty levels that are spread over fewer than ten atoms.", "notes_on_the_results": {"known_limit": "Against 12 measured cases on GaN and SiC, ten of this method's conduction edges were within about 0.8 eV, as often high as low. MgO's was about 3 eV too low, and that of an oxide of Al and Ti 1.5 eV too high. So a change in the barrier for electrons between insulators was no better than predicting none. Where our DFT code holds a lanthanide's 4f shell in the core, it uses pslibrary's PAW files with an added f projector. That projector was set by agreement with VASP, so a repeat in VASP isn't wholly independent. "}, "run_times": ["r²SCAN and HSE06 on the channel's crystal in our DFT code (8 atoms): 8 s on 16 vCPUs (Intel Xeon).", "melt, quench and vibrations of the glass with PET-MAD, 6 runs (93 atoms): 1,239 to 1,942 s each on 4 vCPUs (AMD EPYC).", "r²SCAN relaxation of the glass in our DFT code, 6 runs (93 atoms): 182 to 461 s each on 16 vCPUs (AMD EPYC).", "levels of the glass in our DFT code, once with HSE06 and twice with dielectric-dependent PBE0, 6 runs (93 atoms): 188 to 237 s each on 16 vCPUs (AMD EPYC).", "melt and quench of the insulator on the channel with PET-MAD, 10 runs (273 atoms): 677 to 1,231 s each on 16 vCPUs (AMD EPYC, Intel Xeon).", "r²SCAN relaxation of the stack in our DFT code, 10 runs (369 atoms): 244 to 785 s each on 16 vCPUs (AMD EPYC, Intel Xeon)."]}